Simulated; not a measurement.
{"formula": "FeCoAl2", "space_group": "P4/mmm", "property": "optical response and colour of a metal", "method": {"name": "r²SCAN", "program": "dft", "known_error": "In our tests on 21 metals, its reflectance near 633 nm missed the measured one by 4 percentage points in the median, but by 19 to 28 in copper, TiN and AuAl₂, and in an earlier test by 38 in VN."}, "notes": ["The spectrum is that of independent particles, without local fields or spin–orbit coupling. The free electrons' damping isn't calculated, but taken as 0.1 eV. The transitions between bands are smeared by 0.1 eV, and their lifetimes, which would smooth peaks and dips, are left out.", "A reflectance is a flat surface's at normal incidence, and the colour is that of its mirror reflection in daylight. They and ε are means over polarisations. The film is free-standing and has that mean ε, and the sunlight is AM1.5G. The sphere is far smaller than the wavelength, and a value for a range is a mean over photon energy.", "These are the figures of the magnetic order that is given, and can change much with that order. The plasma energy and colour can be far off if the moments are false.", "The lowest plasmon is taken as the first energy at which ε₁ rises through zero with an ε₂ under 2, or under 5 if that zero is sharp. The strongest peak of energy loss can lie far higher. Over 8 eV ε₁ often grazes zero, so the plasmon can be many eV wide, and another zero could have counted. Its energy hasn't been tested against measurement.", "The remaining notes are on the crystal's structure and ground state.", "r²SCAN puts the magnetic metals Cr, Fe and Co too low in energy beside many of their compounds, so one that has been made can seem unstable, most of all where that element is among its competing phases.", "r²SCAN can give a metal moments that are too large, or that the real one lacks, and can choose the wrong order."], "structure": {"cell": {"a": 2.781, "c": 6.177}, "sites": [["Fe", "1a", 0, 0, 0], ["Co", "1b", 0, 0, 0.5], ["Al", "2h", 0.5, 0.5, 0.2642]], "relaxed_in": "r²SCAN", "starting_structure": "a calculated one from the Alexandria database"}, "values": {"unscreened_plasma_energy_of_free_electrons_eV": 2.82, "least_unscreened_plasma_energy_over_polarisations_eV": 2.71, "polarisation_of_plasmon_and_onset": "along c", "lowest_plasmon_eV": 19.47, "interband_onset_eV": null, "reflectance_percent": {"450 nm": 43, "550 nm": 51, "633 nm": 54, "650 nm": 54}, "permittivity_at_633_nm": {"ε1": 0.92, "ε2": 21}, "interband_ε2": {"0.5 eV": 16, "0.75 eV": 18, "1 eV": 26, "1.25 eV": 36, "1.5 eV": 30, "2 eV": 21, "3 eV": 11, "5 eV": 10}, "colour_CIELAB": {"L*": 77, "a*": 1, "b*": 9, "C*": 9}, "sunlight_absorbed_by_an_opaque_piece_percent": 48, "daylight_through_a_10_nm_film_percent": 27, "width_of_hyperbolic_range_eV": 0.0, "absorption_of_a_small_sphere_in_water_um2_per_um3": {"400 to 700 nm": 17, "700 to 1350 nm": 4.0}, "mean_interband_ε2_from_800_to_2500_nm": 26}, "ground_state": {"method": "r²SCAN", "program": "dft", "energy_above_hull_meV_per_atom": 15, "magnetic_order": "antiferromagnetic"}, "notes_on_the_results": {"notes": ["The free electrons' plasma energy is 2.82 eV (2.7 across c and 3.0 along c). The plasmon is given for light polarised along c, where the crystal conducts best. That polarisation's ε₁ first rises through zero at 0.49 eV, but with an ε₂ of 25 that is too damped to count as a plasmon. The lowest zero that is sharp, or has little loss, is the plasmon at 19.47 eV.", "Up to 8 eV, the mean ε₂ of the transitions between bands has local peaks of 36 at 1.3 eV and 11 at 5.4 eV. For light polarised along c, the ε₂ of the transitions between bands is already over 1 at 0.3 eV, the lowest energy that is looked at, so no onset is given. A clear window, in which it stays under 1 just above the plasmon, is looked for only where the plasmon lies under 5 eV.", "At 633 nm, by axis, ε is 1.8 + 21i across c and −0.82 + 23i along c. Depending on the polarisation, it reflects 53% across c and 56% along c, a contrast of 3 points.", "The absorption of a small sphere of it in water has no strong, clear peak between 0.5 and 5 eV, but rises to 36 μm² per μm³ by 5 eV. The sphere's plasmon needs ε₁ near −3.5 and a small ε₂.", "From 2.60 eV to 3.57 eV, ε₁ is negative for one polarisation and positive for another, and that is the widest of several such stretches. But to count as hyperbolic it has to be larger in size than ε₂ in both, and no such range is 0.05 eV wide. Within that stretch it comes nearest at 3.28 eV, where ε is 3.3 + 9.9i across c and −1.9 + 11i along c."]}, "run_times": {"this_property": ["r²SCAN single point with independent-particle optics (8 atoms, 968 k-points, 52 empty bands, spin-polarised): 17 min on 4 vCPUs (AMD EPYC)."]}}